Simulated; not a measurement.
{"property": "formation energy and charge levels of a defect in a 2D semiconductor or insulator", "host": "monolayer MoSe₂ (2H)", "formula": "MoSe2", "defect": "an adatom of Pd", "symbol": "Pd_ad", "series": ["Adatoms on monolayer MoSe₂, with what is put in changing", "Monolayers with Pd as an adatom, with the host changing"], "method": "Plane-wave PAW DFT in our DFT code, on a free-standing monolayer that repeats only in its plane, with no symmetry and no vibrations. r²SCAN+rVV10 made 92 rough relaxations in a cell of 48 sites at one k-point, from different sites, remade bonds, random moves and net spins, and from the lowest neutral shapes among 120 relaxations in the learned potential PET-MAD and in another. r²SCAN+rVV10 relaxed the lowest few at each charge in the main cell of 108 sites at Γ, and HSE06, which has no dispersion here, relaxed the lowest few of those, and each charge's shape at the next. r²SCAN+rVV10 also tried HSE06's lowest. rev-vdW-DF2 relaxed only r²SCAN+rVV10's lowest, or failing that HSE06's. Each of these three functionals has its own lattice, which is held. Forces were brought under 0.025 eV/Å. The charges from −2 to +2 were tried. The screened hybrid is a single point on HSE06's structure. It is r²SCAN with a share of exact exchange that follows the sheet's calculated screening, from 6% at short range to 100% at long range. Spin–orbit coupling is only in the values that name it, which are single points with any moment along the normal. Each listed charge's lowest state in the main cell was tested by our DFT code's search for lower electronic states. A charged cell is corrected to a lone defect by our own form of the dielectric-slab correction (after Komsa and others, Phys. Rev. X 4, 031044), with r²SCAN+rVV10's static polarisabilities and the far atoms' potentials.", "lab_check_and_known_error": "This kind missed its lab check for levels, sites and ionisation energies, and passed it for the type of doping. The levels were measured by tunnelling in Mo and W dichalcogenides on substrates, while these sheets are free, and are themselves uncertain by 0.1 to 0.35 eV. With spin–orbit shifts added, HSE06's one-electron levels missed 21 measured depths by 0.30 eV on average (14% of the gap, against a mark of 10%), mostly by being shallower, and ordered 87% of clearly different pairs rightly. Its charge transition levels missed 12 by 0.29 eV (15%), the screened hybrid's by 0.27 (14%), and both ordered only 55% rightly. HSE06 had the measured type of doping in 24 of 26 cases, and the site, shape or spin in 10 of 14, some of them measured on thicker crystals, and two hosts' ionisation energies missed by 3% on average. Before doubtful measurements were set aside those were 25 of 29, 10 of 15 and, for three hosts, 6%. No formation energy was checked against a measurement. In r²SCAN+rVV10, and mostly in Mo and W dichalcogenides, a cell about twice as large moved formation energies and levels by 0.02 eV on average (under 1% of the mean energy or gap), though a shallow carrier's can move by 0.2. In that functional VASP repeated 49 formation energies to 0.02 eV on average (0.7% of their mean size), and 99 levels to under 0.01 eV (0.3% of the gap). In 59 cases from across this kind, a search with three times the starts found an HSE06 state that was over 0.1 eV lower (4% of a typical gap) at 10 of 195 charges, by up to 0.85 eV, though at none in a Mo or W dichalcogenide.", "definitions": "A defect counts as named while its guests stay near their sites and no other atom leaves its own by most of a bond. Other defects of the same atoms, such as swaps, weren't searched in full. Charge transition levels are thermodynamic, between the lowest shapes and spins found at each charge, and include the weakly screened energy of charging a sheet in vacuum. Of the band gaps, only the screened hybrid's and G₀W₀'s have that energy too, so a level just beyond another method's edge (a negative depth) can be inside a free sheet's gap. The screened hybrid's depths can be a few tenths of an eV too large, as its gap is mostly wider than G₀W₀'s and lacks spin–orbit coupling. A substrate or a dielectric would narrow the gap, and make donors and acceptors shallower. A carrier spreads over the cell if its mean weight on the outer half of the atoms is over 60% of that on all. A charge that is only such a carrier isn't counted, and a method that doesn't hold a charge has no value for its levels. A defect that is positive at mid-gap acts as a donor, and one that is negative as an acceptor, while a neutral one may still be a deep trap. There two charges are given where a level lies within 0.1 eV, and a neutral defect's spread carrier counts as given up. The screening length is 2π times the in-plane polarisability. One-electron levels are Kohn–Sham eigenvalues above that method's valence band, aligned by the far atoms with no charge correction. They're among the ten bands on either side of the last filled one, less those that spread over the cell. Without spin or spin–orbit coupling each holds two electrons. HSE06's solid reservoirs have r²SCAN+rVV10's cells, which are scaled to its own minimum unless they hold layers, chains or molecules. In a limit that is rich in one of the host's elements, the monolayer sets the other's, and no further compound is considered. A method in which the monolayer is unstable against its elements has no such limits. Heights count from the bent sheet, and nearest atoms are in Å from the defect's middle, with z along the normal. Moments are Hirshfeld's. A small v is a vacancy.", "notes": ["HSE06 suits metals poorly, so its formation energies that rest on metallic Pd are less sure, though the levels don't rest on that. In HSE06, r²SCAN+rVV10 and rev-vdW-DF2 that metal has a cohesion of about 3.0, 4.4 and 4.0 eV an atom.", "Pd_ad(+1) is counted, in r²SCAN+rVV10 and the runs that start from it, with another shape. There: One Pd lies 1.34 Å beyond the sheet's outer plane of atoms, in line with a site of Mo along the normal, with 3 Se at 2.41 and 2.44 (×2) Å and 1 Mo at 2.91 Å.", "Pd_ad(-1) is counted, in r²SCAN+rVV10 and the runs that start from it, with another shape. There: One Pd lies 1.68 Å beyond the sheet's outer plane of atoms, in a hollow, with 3 Se at 2.51 Å.", "At the charge +2, HSE06 didn't hold a further hole at the defect.", "In HSE06 the level to the charge -2 lies well inside the conduction band, and isn't listed.", "In the screened hybrid the charge +1 is stable over less than 0.15 eV, which is within the method's error."], "host_values": {"lattice_constants_Å": {"HSE06": [3.281], "r²SCAN+rVV10": [3.304], "rev-vdW-DF2": [3.304]}, "bonds_in_HSE06_Å": {"Mo–Se": [2.51]}, "band_gap_eV": {"HSE06": 1.98, "screened hybrid": 2.44, "r²SCAN+rVV10": 1.57, "rev-vdW-DF2": 1.49, "r²SCAN+rVV10 with spin–orbit coupling": 1.46, "G₀W₀ from r²SCAN, on HSE06's structure": 2.18}, "valence_band_from_the_vacuum_eV": {"HSE06": -5.72, "screened hybrid": -5.99, "r²SCAN+rVV10": -5.58, "rev-vdW-DF2": -5.53, "r²SCAN+rVV10 with spin–orbit coupling": -5.48}, "static_screening_length_in_r²SCAN+rVV10_Å": 49.5, "carriers_trapped_by_the_perfect_sheet": {"about": "In the same cells and methods, the sheet with no defect was searched for a pair of holes or of electrons that traps itself, from joined atoms and broken bonds, and in HSE06 for a single carrier, from a few distortions. A positive depth means that they are lower trapped than in the band, and a negative one that the state is metastable. No barrier to trapping was calculated, and none of this was checked against a measurement.", "states": [{"carriers": "an electron", "structure_in_HSE06": "No bond is made or broken. The largest moment is 0.53 μB, on Mo.", "transition": "(0/-1)", "below_the_conduction_band_eV": {"HSE06": -0.29, "screened hybrid": -0.07}}]}, "formation_energy_eV_per_formula_unit": {"HSE06": -2.31, "r²SCAN+rVV10": -2.05, "rev-vdW-DF2": -1.85}}, "formation_energy_when_neutral_eV": {"from fcc Pd": {"HSE06": 1.43, "r²SCAN+rVV10": 1.94, "rev-vdW-DF2": 1.85}}, "energy_released_as_the_free_neutral_atom_joins_the_sheet_eV": {"HSE06": 1.53, "r²SCAN+rVV10": 2.49, "rev-vdW-DF2": 2.18}, "charge_with_the_Fermi_level_at_mid_gap": {"HSE06": "0", "screened hybrid": "0", "r²SCAN+rVV10": "0", "rev-vdW-DF2": "0"}, "charges_stable_within_the_gap": {"HSE06": [0], "screened hybrid": [1, 0]}, "charge_transition_levels": [{"transition": "(+1/0)", "caution": "Some of these results are doubtful; see the notes after them.", "from_the_vacuum_eV": {"HSE06": -5.9, "screened hybrid": -5.97, "r²SCAN+rVV10": -5.83}, "above_the_valence_band_eV": {"HSE06": -0.18, "screened hybrid": 0.02, "r²SCAN+rVV10": -0.25}, "below_the_conduction_band_eV": {"HSE06": 2.15, "screened hybrid": 2.42, "r²SCAN+rVV10": 1.82}, "notes_on_the_results": {"caution": ["At the charge +1, r²SCAN+rVV10 has another shape or spin than HSE06, and rev-vdW-DF2 starts from that."]}}, {"transition": "(0/-1)", "caution": "Some of these results are doubtful; see the notes after them.", "from_the_vacuum_eV": {"HSE06": -3.51, "screened hybrid": -3.51, "r²SCAN+rVV10": -3.31, "rev-vdW-DF2": -3.49, "r²SCAN+rVV10 with spin–orbit coupling": -3.31}, "above_the_valence_band_eV": {"HSE06": 2.21, "screened hybrid": 2.48, "r²SCAN+rVV10": 2.27, "rev-vdW-DF2": 2.04, "r²SCAN+rVV10 with spin–orbit coupling": 2.17}, "below_the_conduction_band_eV": {"HSE06": -0.24, "screened hybrid": -0.04, "r²SCAN+rVV10": -0.7, "rev-vdW-DF2": -0.55, "r²SCAN+rVV10 with spin–orbit coupling": -0.71}, "notes_on_the_results": {"caution": ["In HSE06 and the screened hybrid the perfect sheet's own level for trapped electrons is deeper than this one or within 0.2 eV of it, so in this step the defect holds them little better, if at all. At the charge -1, r²SCAN+rVV10 has another shape or spin than HSE06, and rev-vdW-DF2 starts from that. At the charge -1 the carrier is lower when spread over the cell in r²SCAN+rVV10, where a higher state that holds it is counted."]}}], "agreement_of_the_methods": "HSE06, r²SCAN+rVV10 and rev-vdW-DF2 agree on the sign of the formation energy from the elements, and span 0.51 eV, or 26% of the largest. HSE06, screened hybrid, r²SCAN+rVV10 and rev-vdW-DF2 agree on its charge at mid-gap. From the vacuum, the 3 functionals' (+1/0) levels span 0.14 eV, or 7% of HSE06's gap. From the vacuum, the 4 functionals' (0/-1) levels span 0.20 eV, or 10% of HSE06's gap.", "states": [{"charge": 1, "method": "HSE06", "net_spin_μB": 1, "structure": "One Pd lies 1.64 Å beyond the sheet's outer plane of atoms, in line with a site of Mo along the normal, with 3 Se at 2.45 and 2.59 (×2) Å and 1 Mo at 3.28 Å.", "largest_moments_μB": ["Pd 0.60", "Mo 0.09", "Se 0.07", "Mo 0.06", "Mo 0.06"], "Bader_charges_e": ["Pd +0.31"], "one_electron_levels_in_the_gap_eV": {"HSE06": ["1.81: up, empty, 58% on Mo, 27% on Se, 15% on Pd", "0.45: down, empty, 51% on Pd, 26% on Mo, 23% on Se", "1.87: down, empty, 64% on Mo, 25% on Se, 11% on Pd"]}, "charge_correction_eV": 0.81, "nearest_atoms": ["Pd 0.00 0.00 3.32", "Se 0.01 1.83 1.69", "Se -1.70 -1.08 1.68", "Se 1.71 -1.08 1.68", "Mo 0.01 -0.11 0.04"]}, {"charge": 0, "method": "HSE06", "net_spin_μB": 0, "structure": "One Pd lies 1.38 Å beyond the sheet's outer plane of atoms, in line with a site of Mo along the normal, with 3 Se at 2.44 Å and 1 Mo at 2.93 Å.", "Bader_charges_e": ["Pd +0.01"], "one_electron_levels_in_the_gap_eV": {"HSE06": [], "r²SCAN+rVV10 with spin–orbit coupling": []}, "nearest_atoms": ["Pd 0.00 0.00 3.09", "Se 0.00 2.03 1.75", "Se -1.76 -1.02 1.75", "Se 1.76 -1.02 1.75", "Mo 0.00 0.00 0.16"], "next_states_found": [{"higher_by_eV": {"HSE06": 0.27}, "net_spin_μB": 0, "structure": "One Pd lies 1.77 Å beyond the sheet's outer plane of atoms, in a hollow, with 3 Se at 2.57 Å."}]}, {"charge": -1, "method": "HSE06", "net_spin_μB": 1, "structure": "One Pd lies 1.34 Å beyond the sheet's outer plane of atoms, in line with a site of Mo along the normal, with 3 Se at 2.44 Å and 1 Mo at 2.90 Å.", "largest_moments_μB": ["Mo 0.56", "Mo 0.56", "Mo -0.27", "Mo 0.07", "Mo 0.07", "Mo -0.06", "Mo -0.06"], "Bader_charges_e": ["Pd -0.02"], "one_electron_levels_in_the_gap_eV": {"HSE06": ["0.09: up, filled, 62% on Mo, 26% on Se, 13% on Pd", "1.34: up, filled, 70% on Mo, 29% on Se", "0.03: down, filled, 49% on Mo, 31% on Se, 20% on Pd", "0.28: down, filled, 61% on Mo, 30% on Se, 9% on Pd"], "r²SCAN+rVV10 with spin–orbit coupling": ["0.20 (×2): filled", "0.24 (×2): filled", "1.43: filled"]}, "charge_correction_eV": 0.7, "nearest_atoms": ["Pd 0.00 0.00 3.06", "Se 0.04 2.06 1.75", "Se 1.80 -1.00 1.75", "Se -1.76 -1.01 1.71", "Mo 0.04 0.03 0.16"], "next_states_found": [{"higher_by_eV": {"HSE06": 0.3}, "net_spin_μB": 1, "structure": "One Pd lies 1.79 Å beyond the sheet's outer plane of atoms, in a hollow, with 3 Se at 2.56 Å."}]}], "lowest_neutral_shapes_of_the_search": [{"method": "r²SCAN+rVV10, roughly, in the small cell", "above_the_lowest_eV": 0.0, "net_spin_μB": 0, "structure": "One Pd lies 1.32 Å beyond the sheet's outer plane of atoms, in line with a site of Mo along the normal, with 3 Se at 2.42 Å and 1 Mo at 2.89 Å."}, {"method": "r²SCAN+rVV10, roughly, in the small cell", "above_the_lowest_eV": 0.35, "net_spin_μB": 0, "structure": "One Pd lies 1.64 Å beyond the sheet's outer plane of atoms, in a hollow, with 3 Se at 2.51 Å."}, {"method": "r²SCAN+rVV10, roughly, in the small cell", "above_the_lowest_eV": 0.69, "net_spin_μB": 0, "structure": "One Pd lies 2.25 Å beyond the sheet's outer plane of atoms, in line with a site of Se along the normal, with 1 Se at 2.27 Å."}], "run_times": ["r²SCAN+rVV10 single point in our DFT code (48 atoms): 16 s on 4 vCPUs (AMD EPYC).", "r²SCAN+rVV10 rough relaxations of the search, up to eight in turn, in our DFT code, 16 runs (49 atoms): 46 to 2,155 s each on 4 vCPUs (AMD EPYC, Intel Xeon).", "relaxations with a learned potential, and not DFT (49 atoms): 5 s on one shared H100.", "relaxations with the learned potential PET-MAD, and not DFT (49 atoms): 99 s on 16 vCPUs (AMD EPYC).", "r²SCAN+rVV10 single point in our DFT code, 6 runs (108 to 109 atoms): 37 to 159 s each on 16 vCPUs (AMD EPYC, Intel Xeon).", "r²SCAN+rVV10 relaxation in our DFT code, 14 runs (109 atoms): 65 to 644 s each on 16 vCPUs (AMD EPYC, AMD EPYC 9755, Intel Xeon).", "HSE06 single point in our DFT code (108 atoms): 18 s on one H200.", "HSE06 relaxation in our DFT code, 9 runs (109 atoms): 12 to 34 s each on one H200.", "HSE06 relaxation in our DFT code, 2 runs (109 atoms): 16 to 21 s each on one H100.", "HSE06 relaxation in our DFT code, 2 runs (109 atoms): 287 to 320 s each on 16 vCPUs (AMD EPYC).", "HSE06 search for a lower electronic state in our DFT code, 3 runs (109 atoms): 45 to 52 s each on one H200.", "r²SCAN+rVV10 search for a lower electronic state in our DFT code, 4 runs (109 atoms): 468 to 6,153 s each on 16 vCPUs (AMD EPYC, Intel Xeon).", "screened hybrid single point in our DFT code (108 atoms): 23 s on one H200.", "screened hybrid single point with a search for a lower electronic state in our DFT code, 3 runs (109 atoms): 41 to 118 s each on one H200.", "rev-vdW-DF2 single point in our DFT code (108 atoms): 30 s on 16 vCPUs (AMD EPYC).", "rev-vdW-DF2 relaxation with a search for a lower electronic state in our DFT code, 4 runs (109 atoms): 79 to 459 s each on 16 vCPUs (AMD EPYC, Intel Xeon).", "r²SCAN+rVV10 spin–orbit single point in our DFT code (108 atoms): 14 s on one H200.", "r²SCAN+rVV10 spin–orbit single point with a search for a lower electronic state in our DFT code (109 atoms): 46 s on one H100.", "r²SCAN+rVV10 spin–orbit single point with a search for a lower electronic state in our DFT code, 2 runs (109 atoms): 18 to 49 s each on one H200.", "HSE06 search for a lower electronic state in our DFT code (109 atoms): 436 s on one H100.", "screened hybrid single point with a search for a lower electronic state in our DFT code (109 atoms): 4,584 s on 32 vCPUs (AMD EPYC 9755).", "r²SCAN+rVV10 spin–orbit single point with a search for a lower electronic state in our DFT code (109 atoms): 605 s on 32 vCPUs (Intel Xeon)."]}